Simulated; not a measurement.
{"formula": "Be2MnI8", "space_group": "C2/m", "property": "magnetic ground state among collinear orders", "method": {"name": "r²SCAN+U+rVV10 (U = 1.7 eV on Mn)", "program": "dft", "known_error": "On oxides and halides with a U in our tests, it told rightly whether a magnet has a net moment or is an antiferromagnet in 158 of 184, missed measured ordered moments by 0.3 μB on average, and gave an order to 10 of 11 that really have none. Its competing phases and elements may have used any of our builds. Put on one zero, their energies agreed within 0.13 meV per atom in nine of ten, but about one magnetic run in fifty ended in another state."}, "notes": ["The moments are spins alone, and a site's is that within a sphere whose radius is about 0.4 of its atom's shortest bond.", "A label such as I1 counts that element's sites, in the structure's order.", "The values with spin–orbit coupling rest on a further run, with no atom moved and the spins started along c. All the others leave it out.", "The polarisation is averaged over about 0.1 eV."], "caution": "Some of these results are doubtful; see the notes after them.", "structure": {"cell": {"a": 14.24, "b": 8.1, "c": 6.54, "beta": 91}, "sites": [["Be", "4i", 0.1664, 0, 0.4011], ["Mn", "2a", 0, 0, 0], ["I", "4i", 0.1696, 0, 0.7691], ["I", "4i", 0.3275, 0, 0.3164], ["I", "8j", 0.0831, 0.2351, 0.252]], "relaxed_in": "r²SCAN+U+rVV10 (U = 1.7 eV on Mn)", "starting_structure": "a calculated one from the Alexandria database"}, "values": {"magnetic_order": "ferromagnetic", "kind_of_order_is_decided_in_this_method": true, "net_moment_μB_per_formula_unit": 3.0, "magnetisation_T": 0.093, "site_moments_μB": {"Mn": 4.26, "I1": -0.07, "I2": -0.14, "I3": -0.07}, "spin_polarisation_at_fermi_level_percent": 90, "whole_band_gap_of_the_insulating_spin_eV": 2.8, "with_spin_orbit": {"sizes_of_spin_moments_μB": {"Mn": 4.3}, "net_spin_moment_μB_per_formula_unit": 3.43}, "without_it_on_the_same_k_points": {"sizes_of_spin_moments_μB": {"Mn": 4.26}, "net_spin_moment_μB_per_formula_unit": 3.0}, "list_of_orders": [{"order": "parallel spins", "energy_meV_per_magnetic_atom": 0}, {"order": "spins opposed in half of the Mn–Mn pairs at 6.54 Å, none at 8.10 Å and none at 8.19 Å", "energy_meV_per_magnetic_atom": 12.7}, {"order": "spins opposed in all of the Mn–Mn pairs at 6.54 Å, none at 8.10 Å and none at 8.19 Å", "energy_meV_per_magnetic_atom": 19.1}, {"order": "spins opposed in all of the Mn–Mn pairs at 6.54 Å, all at 8.10 Å and half at 8.19 Å", "energy_meV_per_magnetic_atom": 35}]}, "ground_state": {"method": "r²SCAN+U+rVV10", "program": "dft", "energy_above_hull_meV_per_atom": 111}, "notes_on_the_results": {"notes": ["By their coarse meshes of k-points, the list's energies can be several meV off.", "The crystal's relaxation moved far from the starting structure.", "This is the lowest state found from 11 collinear starts. The list's distances and energies, per Mn, are from rougher runs with fewer k-points, on the structure relaxed from parallel spins. With the two compared states relaxed and with the full k-points, the best other state of short period (spins opposed in all of the pairs at 6.54 Å, none at 8.10 Å and none at 8.19 Å) lies 15.3 meV per Mn higher. An order that turns over less often, as with two layers up and two down, or unevenly, as with one spin in four, lies closer to parallel spins, at +10.8 meV per Mn with the full k-points, but isn't counted as the best other state. The list leaves out further states, from +39 up.", "The electrons with a U may settle in several states, and this is the lowest that a search found in this cell.", "It is a half-metal, with its gap in the minority spin. The polarisation's average reaches an edge of that gap, so the polarisation isn't a half-metal's 100% in the other spin, and the crystal may only be near one.", "The crystal comes out as a metal with its U, which suits insulators: a U favours moments, and an order of charges or orbitals that would open a gap can be missed."]}}